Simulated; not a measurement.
{"formula": "C37H18Cl12O6P2", "space_group": "R3", "property": "Bader charges", "method": {"name": "r²SCAN+rVV10, with Bader's analysis of the density", "program": "our DFT code", "known_error": "In our tests on over 100 crystals, our DFT code's and VASP's mean charges of an element differed by 0.01 e in the median, and by about 0.3 e at most, in perchlorates, where our DFT code's match a calculation with all the electrons."}, "notes": ["Sites are numbered by element in the order of the structure's list, and are given only where an element's atoms differ by 0.05 e or more.", "A Bader charge is not an oxidation state: in a salt it's usually smaller, and in an alloy it also counts how the atoms share the space.", "Our own script averages the atoms' charges, and gives any maximum of the density on a bond between two like atoms of a non-metal or metalloid to those atoms.", "The remaining notes are on the crystal's structure and ground state.", "In a crystal of molecules, the gap in r²SCAN+rVV10 was typically 35 to 45% narrower than by G₀W₀ in our tests."], "values": {"mean_charges_e": {"C": 0.06, "H": 0.08, "P": 3.27, "O": -1.32, "Cl": -0.2}, "charges_of_unlike_sites_e": {"C1": -0.77, "C2": -0.03, "C3": -0.74, "C4": 0.16, "C5": -0.03, "C6": 0.16, "C7": -0.01, "C8": 0.63, "C9": 0.63, "C10": 0.15, "C11": -0.01, "C12": -0.02, "C13": 0.14, "H1": 0.05, "H2": 0.1, "H3": 0.11, "H4": 0.06, "H5": 0.07, "H6": 0.07, "P1": 3.73, "P2": 2.81}, "mean_basin_volumes_Å3": {"C": 10.2, "H": 6.6, "P": 4.5, "O": 13.7, "Cl": 30.1}}, "structure": {"cell": {"a": 17.47, "c": 11.313}, "sites": [["C", "3a", 0, 0, 0], ["C", "9b", 0.0001, 0.1198, 0.6823], ["C", "9b", 0.1094, 0.0339, 0.7891], ["C", "9b", 0.1225, 0.7716, 0.0684], ["C", "9b", 0.1347, 0.3892, 0.3767], ["C", "9b", 0.1491, 0.7168, 0.1244], ["C", "9b", 0.1524, 0.4629, 0.3095], ["C", "9b", 0.1586, 0.1156, 0.4084], ["C", "9b", 0.1623, 0.0726, 0.3067], ["C", "9b", 0.1656, 0.8181, 0.9663], ["C", "9b", 0.1789, 0.3996, 0.483], ["C", "9b", 0.1835, 0.0911, 0.856], ["C", "9b", 0.1881, 0.4247, 0.9189], ["H", "9b", 0.0038, 0.2152, 0.5599], ["H", "9b", 0.032, 0.9643, 0.033], ["H", "9b", 0.045, 0.1077, 0.6307], ["H", "9b", 0.0864, 0.3236, 0.3461], ["H", "9b", 0.1767, 0.1179, 0.9391], ["H", "9b", 0.1651, 0.3425, 0.5359], ["P", "3a", 0, 0, 0.3597], ["P", "3a", 0, 0, 0.8415], ["O", "9b", 0.0063, 0.9239, 0.4499], ["O", "9b", 0.083, 0.0085, 0.2701], ["Cl", "9b", 0.0058, 0.7724, 0.5855], ["Cl", "9b", 0.0365, 0.7806, 0.1267], ["Cl", "9b", 0.0837, 0.5355, 0.5607], ["Cl", "9b", 0.1309, 0.4238, 0.7949]], "relaxed_in": "r²SCAN+rVV10", "starting_structure": "a measured one from the Crystallography Open Database"}, "ground_state": {"method": "r²SCAN+rVV10", "program": "our DFT code", "energy_above_hull_meV_per_atom": 278, "magnetic_order": "none"}, "notes_on_the_results": {"notes": ["The basins leave out 5% of the cell, where the density is under 0.001 electrons per bohr³."]}, "run_times": {"this_property": ["Our DFT code, r²SCAN+rVV10 single point with Bader charges (75 atoms, 54 k-points): 2.0 min on 16 vCPUs (Intel Xeon)."]}}